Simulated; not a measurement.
{"formula": "AgZnAsO4", "space_group": "I-4", "property": "second-order optical susceptibility", "method": {"name": "r²SCAN perturbation theory to third order, for the electrons at low frequency with the ions held", "program": "The DFT code, with our own scripts for the figures over directions", "known_error": "In our tests on CdTe, ZnGeP₂, GaAs and ZnO, whose gaps in r²SCAN are under 1.5 eV, the largest entries were 1.2, 1.2, 1.35 and 3.2 times those measured with infrared light (ZnO's by Zu et al., arXiv:2304.14532), and a smaller entry was far rougher."}, "notes": ["The response has local fields but no excitons, and keeps r²SCAN's own gap, which is about 1.5 eV on its k-mesh, though a mesh can miss the band edges.", "d is half of χ⁽²⁾, in Voigt's notation with x, y and z along a, b and c. Symmetry, and Kleinman's at low frequency, gives the entries that aren't listed, and all change sign in the inverted crystal.", "A powder's d is Kurtz and Perry's root mean square over orientations, which ignores phase matching. The largest d is a size, without its sign.", "Miller's ratio is the powder's d over the cube of the mean linear susceptibility.", "r²SCAN can make the gap of an oxide of Zn far too narrow and the electrons' response too large, as in our tests it made ZnO's d₃₃ three times what Zu et al. (arXiv:2304.14532) measured.", "The remaining notes are on the crystal's structure and ground state.", "r²SCAN puts Cu's and Ag's filled d levels too high, so such a compound's gap is typically 0.8 to 1.5 eV too narrow, and can close."], "structure": {"cell": {"a": 5.048, "c": 8.002}, "sites": [["Ag", "2a", 0, 0, 0], ["Zn", "2c", 0, 0.5, 0.25], ["As", "2b", 0, 0, 0.5], ["O", "8g", 0.1661, 0.2216, 0.3805]], "relaxed_in": "r²SCAN", "starting_structure": "a calculated one from the Alexandria database"}, "values": {"powder_d_pm_per_V": 2.26, "largest_d_with_pump_and_harmonic_polarised_alike_pm_per_V": 3.09, "light_polarised_for_that_d": "at θ = 55° from z and φ = 29° from x", "d_pm_per_V": {"d14": 2.25, "d31": 1.44}, "refractive_indices_for_light_polarised": {"across c": 1.878, "along c": 1.814}, "miller_ratio_pm_per_V": 0.154}, "ground_state": {"method": "r²SCAN", "program": "dft", "energy_above_hull_meV_per_atom": 19, "magnetic_order": "none"}, "run_times": {"this_property": ["r²SCAN DFPT Raman tensors and χ⁽²⁾ with their ground state (7 atoms, 5×5×5 k-mesh, further k-points of its own for the field's response): 59 s on 16 vCPUs (AMD EPYC)."]}}